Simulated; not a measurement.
{"formula": "Mn3Fe(PO4)4", "space_group": "Pm", "property": "relaxed structure and formation energy", "method": {"name": "r²SCAN+U (U = 1.7 eV on Mn and 2.5 eV on Fe)", "program": "dft", "known_error": "On oxides and halides with a U in our tests, it missed measured formation enthalpies by 0.03 eV per atom and volumes by 1% on average. Its competing phases and elements may have used any of our builds. Put on one zero, their energies agreed within 0.13 meV per atom in nine of ten, but about one magnetic run in fifty ended in another state."}, "notes": ["A learned potential took the relaxation's first steps, and DFT finished it. No distortion of lower symmetry was looked for, except any that an order of spins or orbitals brings, so the crystal may be unstable against one.", "The hull is built from a list of measured and predicted phases of these elements, in the same method. Most of those were relaxed by a learned potential and then loosely by DFT, which in a few left the potential's cell as it was.", "The energies of the metals with a U, and of O₂, F₂ and Cl₂, each have a shift that is fitted to measured formation enthalpies.", "A label such as Mn1 counts that element's sites, in the structure's order.", "The formation energy is relative to Mn's fitted energy, Fe's fitted energy, black P (measured enthalpies usually start from red P or else from white P, which lies higher) and O₂'s fitted energy.", "In our tests on oxides, the gap in r²SCAN with a U missed measured ones by 0.5 eV on average, and was about as often too wide as too narrow.", "r²SCAN+U can choose the wrong magnetic order, or give one to a crystal that really has none."], "caution": "Some of these results are doubtful; see the notes after them.", "structure": {"cell": {"a": 4.802, "b": 5.904, "c": 9.708, "beta": 90.39}, "sites": [["Mn", "1a", 0, 0, 0], ["Mn", "1a", 0.3394, 0, 0.4976], ["Mn", "1b", 0.498, 0.5, 0.9293], ["Fe", "1b", 0.859, 0.5, 0.4364], ["P", "1a", 0.5169, 0, 0.8113], ["P", "1a", 0.8141, 0, 0.3116], ["P", "1b", 0.023, 0.5, 0.1168], ["P", "1b", 0.3145, 0.5, 0.6214], ["O", "1a", 0.1303, 0, 0.3362], ["O", "1a", 0.2027, 0, 0.8361], ["O", "1a", 0.5646, 0, 0.6556], ["O", "1a", 0.7671, 0, 0.1558], ["O", "1b", 0.0745, 0.5, 0.2711], ["O", "1b", 0.2557, 0.5, 0.7755], ["O", "1b", 0.6242, 0.5, 0.5967], ["O", "1b", 0.7079, 0.5, 0.0912], ["O", "2c", 0.1678, 0.2964, 0.0462], ["O", "2c", 0.1628, 0.2987, 0.548], ["O", "2c", 0.6649, 0.2034, 0.8805], ["O", "2c", 0.6707, 0.2046, 0.3821]], "relaxed_in": "r²SCAN+U (U = 1.7 eV on Mn and 2.5 eV on Fe)", "before_relaxation": {"source": "a calculated one from the Alexandria database", "space_group": "Pm", "cell": {"a": 4.904, "b": 6.015, "c": 9.882, "beta": 90.35}, "sites": [["Mn", "1a", 0, 0, 0], ["Mn", "1a", 0.343, 0, 0.4966], ["Mn", "1b", 0.4975, 0.5, 0.9239], ["Fe", "1b", 0.8667, 0.5, 0.4325], ["P", "1a", 0.5112, 0, 0.8113], ["P", "1a", 0.8241, 0, 0.3119], ["P", "1b", 0.0162, 0.5, 0.1115], ["P", "1b", 0.3231, 0.5, 0.6145], ["O", "1a", 0.1375, 0, 0.334], ["O", "1a", 0.2008, 0, 0.835], ["O", "1a", 0.5596, 0, 0.657], ["O", "1a", 0.7743, 0, 0.1578], ["O", "1b", 0.0663, 0.5, 0.2646], ["O", "1b", 0.2645, 0.5, 0.767], ["O", "1b", 0.6286, 0.5, 0.5891], ["O", "1b", 0.7049, 0.5, 0.0869], ["O", "2c", 0.1609, 0.2991, 0.0416], ["O", "2c", 0.1704, 0.3018, 0.5418], ["O", "2c", 0.6585, 0.201, 0.8797], ["O", "2c", 0.6836, 0.2031, 0.3816]]}}, "values": {"formation_energy_eV_per_atom": -2.291, "energy_above_hull_meV_per_atom": 14, "band_gap_eV": 1.36, "gap_is_direct": true, "least_direct_gap_eV": 1.36, "density_g_per_cm3": 3.62, "volume_Å3_per_atom": 11.47, "magnetic_order": "ferrimagnetic", "kind_of_order_is_decided_in_this_method": false, "net_moment_μB_per_formula_unit": 1.0, "dimensions_of_bonding": 3, "is_polar": true, "nearest_neighbours_Å": {"P–O": 1.51, "Mn–O": 1.85, "Fe–O": 1.92}, "neighbours": {"Mn1, Mn2 and Mn3": "6 O (4 at 1.85 to 2.02 and 2 at 2.30 to 2.31 Å)", "Fe": "6 O at 1.92 to 2.17 Å [FeO₆ octahedron, uneven bonds, angles 67 to 118°]", "P1, P2, P3 and P4": "4 O at 1.51 to 1.56 Å", "O1, O2, O3, O4, O6 and O8": "1 P at 1.52 to 1.54 Å and 1 Mn at 1.85 to 1.89 Å (P–O–Mn 131 to 136°)", "O5 and O7": "1 P at 1.51 to 1.52 Å and 1 Fe at 1.92 to 1.93 Å (P–O–Fe 135 to 138°)", "O9 and O11": "1 P at 1.55 Å and 2 Mn (1 at 1.98 and 1 at 2.30 to 2.31 Å)", "O10": "1 P at 1.56 Å, 1 Mn at 2.02 Å and 1 Fe at 2.17 Å", "O12": "1 P at 1.55 Å, 1 Fe at 2.03 Å (P–O–Fe 126°) and 1 Mn at 2.30 Å"}, "shortest_distances_of_other_pairs_Å": {"Mn–Fe": 3.79, "Mn–Mn": 3.86}, "lowest_mixture_of_other_formulas": [{"formula": "MnPO4", "space_group": "P2_1/c", "share_of_atoms": 0.75, "formation_energy_eV_per_atom": -2.34, "structure_is_by_analogy": true}, {"formula": "FePO4", "space_group": "P-1", "share_of_atoms": 0.25, "formation_energy_eV_per_atom": -2.197, "structure_is_from": "the Materials Project"}], "energy_above_that_mixture_meV_per_atom": 14}, "notes_on_the_results": {"notes": ["Through their 6 O, Mn1 and Mn3 each share an edge with 1 P, and corners with 4 Mn (Mn–O–Mn 128 to 129°) and 4 P. Through its 6 O, Mn2 shares an edge with 1 P, and corners with 4 Fe and 4 P. Through its 6 O, Fe shares an edge with 1 P, and corners with 4 Mn and 4 P. Through its 4 O, each P shares edges with 0 to 1 Mn and 0 to 1 Fe, and corners with 2 to 4 Mn and 0 to 2 Fe.", "The FePO₄ in the mixture lies 17 meV per atom below a measured form, which is in space group P3_121 (COD 1518115).", "Another structure of this formula, one from the Materials Project in space group Cm, is level with the crystal, and has nearly the same volume.", "The magnetic order is undecided, since the lowest states are too close to rank with confidence.", "Occupations of the d shells' natural orbitals, out of 1 for each spin, with U = 2.5 eV on Fe and 1.7 eV on Mn: Mn1, majority 0.99 × 4, 0.42 and minority 0.23, 0.12, 0.09, 0.07, 0.06; Mn2, majority 0.99 × 4, 0.42 and minority 0.23, 0.11, 0.09, 0.07, 0.06; Mn3, majority 0.99 × 4, 0.42 and minority 0.23, 0.12, 0.09, 0.07, 0.06; Fe, majority 1.00 × 2, 0.99 × 3 and minority 0.24, 0.19, 0.11, 0.10, 0.09.", "The electrons with a U may settle in several states, and this is the lowest that a search found in this cell.", "The band gap is direct, at the zone-boundary point k = (0.5, 0, 0). Both edges of the gap belong to the minority spin. Here k is in the reciprocal axes of the conventional cell."]}, "run_times": {"relaxation_and_ground_state": ["The learned potential PET-OMat, first guess at the structure, which DFT may not use (24 atoms): 16 s on 4 vCPUs (AMD EPYC).", "r²SCAN+U single point, 5 runs (24 atoms, spin-polarised): from 20 s (16 k-points, light settings) to 64 s (36 k-points) on 4 vCPUs (AMD EPYC), summing to 3.5 min.", "r²SCAN+U single point, 42 runs (spin-polarised): from 12 s (24 atoms, 48 k-points, light settings) to 65 s (48 atoms, 32 k-points, light settings) on 16 vCPUs, summing to 18 min.", "r²SCAN+U search for the lowest filling of the orbitals, 2 runs (24 atoms, 12 k-points, spin-polarised, light settings): 41 to 86 s each on 4 vCPUs (AMD EPYC).", "r²SCAN+U relaxation, 3 runs (spin-polarised): from 28 s (24 atoms, 36 k-points, 5 steps) to 81 s (24 atoms, 72 k-points, 7 steps) on 16 vCPUs (AMD EPYC), summing to 2.3 min.", "r²SCAN+U single point with band energies, 2 runs (24 atoms, 128 k-points, spin-polarised): 29 s (bands at 10 k-points) and 65 s (bands at 94 k-points) on 16 vCPUs (AMD EPYC).", "Together these used 6.3 vCPU-hours."]}}